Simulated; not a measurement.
{"formula": "Na2(C7H7O2NSCl)2·3H2O", "space_group": "C2", "property": "a calculation that gave no result", "of": {"calculation": "a switching path"}, "method": {"name": "a switching path, for the crystal as relaxed in r²SCAN+rVV10", "program": "The DFT code for the ground state"}, "notes": ["The remaining notes are on the crystal's structure and ground state.", "The gap in r²SCAN+rVV10 is typically 20 to 30% too narrow, by our tests."], "structure": {"cell": {"a": 10.746, "b": 6.477, "c": 14.363, "beta": 100.43}, "sites": [["Na", "4c", 0.1442, -0.002, 0.9748], ["C", "4c", 0.0427, 0.8678, 0.6962], ["C", "4c", 0.0972, 0.8837, 0.3361], ["C", "4c", 0.1398, 0.4165, 0.5971], ["C", "4c", 0.146, 0.9651, 0.4252], ["C", "4c", 0.1854, 0.8204, 0.2805], ["C", "4c", 0.1851, 0.3377, 0.6866], ["C", "4c", 0.2247, 0.4803, 0.5407], ["O", "2a", 0, 0.2732, 0], ["O", "4c", 0.0593, 0.8691, 0.1061], ["O", "4c", 0.2068, 0.6738, 0.9093], ["O", "4c", 0.2457, 0.1625, 0.8666], ["N", "4c", 0.0422, 0.529, 0.1683], ["H", "4c", 0.0165, 0.3663, 0.0546], ["H", "4c", 0.0385, 0.4295, 0.5734], ["H", "4c", 0.071, 0.7079, 0.7114], ["H", "4c", 0.0739, 0.955, 0.7612], ["H", "4c", 0.0929, 0.9259, 0.6421], ["H", "4c", 0.0803, 0.0181, 0.469], ["H", "4c", 0.1202, 0.2902, 0.7318], ["H", "4c", 0.1278, 0.6098, 0.8774], ["H", "4c", 0.1916, 0.5422, 0.4704], ["H", "4c", 0.2527, 0.7074, 0.8591], ["S", "4c", 0.1374, 0.7171, 0.1648], ["Cl", "4c", 0.1159, 0.3354, 0.2445]], "relaxed_in": "r²SCAN+rVV10", "starting_structure": "a measured one from the Crystallography Open Database"}, "ground_state": {"method": "r²SCAN+rVV10", "program": "dft", "energy_above_hull_meV_per_atom": 270, "magnetic_order": "none"}, "notes_on_the_results": {"notes": ["The polarisation would be the change from a reference, a non-polar structure halfway to the reversed crystal, and each one that DFT was given couldn't be relaxed, or changed too far as it relaxed. The search found only far references, which take a large shear, or a shift of over 1.2 Å for some atom or 0.56 Å as a root mean square. A real crystal may well not switch by so long a route. Of three far references that were found, DFT was given only the nearest two.", "The remaining notes are on the crystal's structure and ground state.", "Its volume ends 5% smaller than in the measured structure from which it began. The calculation leaves out thermal and zero-point expansion."]}, "run_times": {"this_calculation": ["The learned potential PET-OMat, screening of polarisation-switching paths (49 atoms, 3 paths): 2.3 min on 4 vCPUs (AMD EPYC).", "r²SCAN+rVV10 relaxation, 6 runs (49 atoms): from 36 s (200 k-points, 2 steps) to 75 s (98 k-points, 7 steps) on 16 vCPUs (Intel Xeon), summing to 5.6 min.", "Together these used 99 vCPU-minutes."]}}